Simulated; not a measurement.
{"formula": "Ti2PtIn", "space_group": "P4/mmm", "property": "magnetic moments under pressure", "method": {"name": "r²SCAN, from cells of slightly less and more volume with the shape and atoms relaxed, at 0 K", "program": "dft", "known_error": "In our tests of r²SCAN on three strongly magnetic metals, the net moment's fall with pressure was within 12% of the measured one in two of them, but three times too small in YFe₂, and in 29 crystals whose d ln m/d ln V was 1 or more, another meta-GGA found no magnetic order in half, and typically differed by a factor of two in the rest."}, "notes": ["The values leave out spin–orbit coupling.", "The remaining notes are on the crystal's structure and ground state.", "r²SCAN can give a metal moments that are too large, or that the real one lacks, and can choose the wrong order."], "values": {"log_moment_slope_with_log_volume": 0.87, "hydrostatic_bulk_modulus_GPa": 148}, "structure": {"cell": {"a": 4.057, "c": 4.16}, "sites": [["Ti", "2e", 0, 0.5, 0.5], ["Pt", "1a", 0, 0, 0], ["In", "1c", 0.5, 0.5, 0]], "relaxed_in": "r²SCAN", "starting_structure": "a calculated one from the Alexandria database"}, "ground_state": {"method": "r²SCAN", "program": "dft", "energy_above_hull_meV_per_atom": 52, "magnetic_order": "antiferromagnetic"}, "notes_on_the_results": {"notes": ["With 2% less and more volume (steps of 0.02 in ln V), and the shape and atoms relaxed, in the same magnetic order, the pressure changes by +3.09 and −2.82 GPa, which is a bulk modulus of 148 GPa. Each 1% of volume changes a by 0.34% and c by 0.31%.", "The integral of the spin density's size, which is 0.48 μB per atom, changes by −1.71% when squeezed and by +1.78% when stretched, so d ln m/d ln V is 0.87."]}, "run_times": {"this_property": ["r²SCAN relaxation in a fixed cell, 7 runs (8 atoms, 648 k-points, spin-polarised, 1 step): 12 to 27 s each on 16 vCPUs (Intel Xeon), summing to 2.4 min."]}}